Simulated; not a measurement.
{"formula": "WSe2", "space_group": "P6_3mc", "property": "surface energy and band edges", "of": {"face": "(0 0 0 1)", "terminations": ["Se, with W at 1.66 Å, Se at 3.33 Å and Se at 6.58 Å beneath it as cut", "Se, with W at 1.66 Å, Se at 3.33 Å and Se at 6.58 Å beneath it as cut"]}, "method": {"name": "r²SCAN+rVV10 on a slab, with HSE06 for the band edges that are marked so", "program": "dft", "known_error": "In our tests on ten faces, ionisation energies were on average 0.4 eV off in HSE06 and 0.8 in r²SCAN, and up to 1.1 and 1.7 too low (MgO), and seven faces' affinities 0.3 and 0.4 eV off on average, and up to 0.9 and 1.2; the surface energy is untested."}, "notes": ["Layers, chains or molecules can stay where they began, with forces under the limit, so the outer atoms' moves are unsure.", "The cut breaks no bond between nearest neighbours.", "The slab's two sides end in the same planes, but their atoms may lie differently, so its energy and stress are their means, and any pair of numbers has one for each.", "The slab is bare and stoichiometric. A learned potential (PET-OMat) chose its cut, and r²SCAN+rVV10 relaxed it from the crystal's own positions, with its middle held. A reconstruction may have been missed.", "The values leave out spin–orbit coupling.", "The remaining notes are on the crystal's structure and ground state.", "The gap in r²SCAN+rVV10 is typically 20 to 30% too narrow, by our tests."], "values": {"mean_surface_energy_J_per_m2": 0.18, "cleavage_energy_meV_per_A2": 22.2, "ionisation_energy_eV": [5.14, 4.93], "electron_affinity_eV": [3.95, 3.75], "ionisation_energy_hse06_eV": [5.29, 5.09], "electron_affinity_hse06_eV": [3.71, 3.51], "mean_tensile_surface_stress_averaged_over_directions_N_per_m": 0.1, "outer_atoms_move_out_from_slab_middle_A": [{"Se": 0.0}, {"Se": 0.0}]}, "measured": ["Measured on WSe2 (P63/mmc): electron affinity 4 eV (n-type).", "Measured on WSe2 (P63/mmc): ionisation energy 5.3 eV ((0001) face, photoemission)."], "structure": {"cell": {"a": 3.303, "c": 26.5}, "sites": [["W", "2b", "1/3", "2/3", 0], ["W", "2b", "1/3", "2/3", 0.2517], ["Se", "2a", 0, 0, 0.0628], ["Se", "2a", 0, 0, 0.4372], ["Se", "2b", "1/3", "2/3", 0.6889], ["Se", "2b", "1/3", "2/3", 0.8145]], "relaxed_in": "r²SCAN+rVV10", "starting_structure": "a calculated one from the Open Quantum Materials Database", "slab": {"atoms": 24, "thickness_A": 53.0, "surface_cell": {"a": 3.3, "b": 3.3, "gamma": 120.0}}}, "ground_state": {"method": "r²SCAN+rVV10", "program": "dft", "energy_above_hull_meV_per_atom": 5, "magnetic_order": "none"}, "notes_on_the_results": {"notes": ["Another cut of this face gives 0.19 J/m², as the mean of its two sides.", "The remaining notes are on the crystal's structure and ground state.", "The crystal lies 5 meV per atom above another structure of this formula, a measured one (COD 9012193) in space group P6_3/mmc."]}, "run_times": {"this_property": ["The learned potential PET-OMat, first guess at the structure, which DFT may not use (12 atoms): 12 s on 4 vCPUs (AMD EPYC).", "The learned potential PET-OMat, screening and relaxations of candidate slabs, 2 runs: 2.9 min (at most 176 atoms, 1 face) and 5.9 min (at most 128 atoms, 13 faces) on 16 vCPUs (AMD EPYC).", "r²SCAN+rVV10 single point, 4 runs (24 atoms, 49 k-points, cell with vacuum): 9 to 14 s each on 16 vCPUs (AMD EPYC), summing to 47 s.", "r²SCAN+rVV10 single point, 5 runs (12 atoms): from 5 s (16 k-points, cell with vacuum) to 12 s (49 k-points, cell with vacuum) on 4 vCPUs (AMD EPYC), summing to 45 s.", "r²SCAN+rVV10 relaxation in a fixed cell, 2 runs (12 atoms, 25 k-points, cell with vacuum): 12 s (2 steps) and 15 s (3 steps) on 4 vCPUs (AMD EPYC).", "r²SCAN+rVV10 relaxation in a fixed cell, 2 runs (24 atoms, 25 k-points, cell with vacuum, 2 steps): 8 to 12 s each on 16 vCPUs (AMD EPYC).", "r²SCAN+rVV10 single point with band energies, 2 runs (24 atoms, 49 k-points, bands at 19 k-points, cell with vacuum): 20 to 23 s each on 16 vCPUs (AMD EPYC).", "r²SCAN+rVV10 single point with band energies, 2 runs (12 atoms, bands at 1 k-point): 10 s (64 k-points) and 11 s (49 k-points) on 4 vCPUs (AMD EPYC).", "HSE06 single point with band energies (12 atoms, 64 k-points, bands at 3 k-points): 47 s on 16 vCPUs (AMD EPYC).", "HSE06 single point, 2 runs (12 atoms, 16 k-points, cell with vacuum): 16 to 19 s each on 16 vCPUs (AMD EPYC).", "Together these used 3.3 vCPU-hours.", "These runs were for 2 cuts of its faces together."]}}